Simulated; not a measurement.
{"formula": "RbNpTeSe", "space_group": "R3m", "property": "electric field gradients and quadrupole couplings", "method": {"name": "r²SCAN+rVV10", "program": "dft", "known_error": "In our tests on 74 crystals, none a known magnet or with a U, 83 quadrupole couplings lay typically 10% from the measured ones, but small ones can be far off, and in four salts with nearly degenerate d orbitals Fe's Mössbauer splittings were mostly 1.6 to 3 times too large."}, "notes": ["The gradients are for atoms at rest. Vzz is the tensor's principal value of largest size. A coupling is the size of eQVzz/h, for the isotope's tabulated quadrupole moment Q (Stone, IAEA, INDC(NDS)-0833, 2021).", "Spin–orbit coupling is left out, which can move the gradients at and beside Np and Te. In our tests it moved some heavy elements' by next to nothing, and Bi's in Bi₂Se₃ by over half.", "The remaining notes are on the crystal's structure and ground state.", "A partly filled 5f shell has several states in r²SCAN, and a calculation can end in one that is up to 0.1 eV per atom above the lowest, with another gap and another ranking of the magnetic orders.", "The ground state's moments on neptunium are the spins alone, without the orbital moments that spin–orbit coupling brings. The real moments on neptunium, and their order, may be quite different, or they may vanish.", "r²SCAN puts the filled 5f levels of neptunium too high and the empty ones too low, so the real gap may be much wider than r²SCAN's.", "With spin–orbit coupling a gap in r²SCAN+rVV10 is usually too narrow, so it needn't be nearer the real one than the gap without.", "r²SCAN+rVV10 can choose the wrong magnetic order, or give one to a crystal that really has none."], "caution": "The crystal's structure or ground state is in some doubt; see the notes after the results.", "structure": {"cell": {"a": 4.443, "c": 24.89}, "sites": [["Rb", "3a", 0, 0, 0], ["Np", "3a", 0, 0, 0.1782], ["Te", "3a", 0, 0, 0.7706], ["Se", "3a", 0, 0, 0.5726]], "relaxed_in": "r²SCAN+rVV10", "starting_structure": "a calculated one from the Alexandria database"}, "values": {"sites": {"Rb": {"Vzz_1e21_V_per_m2": -4.83, "asymmetry": 0.0, "Vzz_axis": "along c", "isotope": "87Rb", "quadrupole_coupling_size_MHz": 15.6, "highest_NQR_line_MHz": 7.8}, "Np": {"Vzz_1e21_V_per_m2": null}, "Te": {"Vzz_1e21_V_per_m2": 3.12, "asymmetry": 0.41}, "Se": {"Vzz_1e21_V_per_m2": 0.53, "asymmetry": 0.02}}}, "ground_state": {"method": "r²SCAN+rVV10", "program": "dft", "energy_above_hull_meV_per_atom": 28, "magnetic_order": "antiferromagnetic"}, "notes_on_the_results": {"notes": ["In 10²¹ V/m², Vzz comes out as +7.4 (asymmetry 0.03) at Np. That isn't given as a value, since the f shell may be partly filled, and this calculation can't be relied on for which of its orbitals are filled.", "Among the atoms of Rb, Vzz lies along 3 different directions.", "The gradients are those of the magnetic state, whose order, uneven filling of the orbitals or slight distortion can give a site a gradient or an asymmetry that the structure's symmetry forbids. Where it makes a site's atoms differ, the largest is given. Vzz runs from +7.09 to +7.40 at Np, from +3.01 to +3.12 at Te and from −0.33 to +0.53 at Se. An NQR line leaves out the hyperfine field of that order, which would split it.", "The remaining notes are on the crystal's structure and ground state.", "In its magnetic order, a distortion shifts atoms by up to 0.01 Å, which is averaged out in the structure that is given."]}, "run_times": {"this_property": ["r²SCAN+rVV10 single point with electric field gradients (16 atoms, 80 k-points, spin-polarised): 20 min on 16 vCPUs (Intel Xeon)."]}}